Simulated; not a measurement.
{"subject": "A step of wet etching: the Si–H bond of SiH(GeH₃)₂–H, attacked in water by HF₂⁻, with 3 further water molecules", "context": "The cluster is a free molecule that stands for one site of SiGe, with no lattice to hold it. The etchant is met in buffered and dilute HF. Clusters and etchants are crossed systematically, so this needn't be a workable etch, and one step's rate isn't a film's etch rate.", "cluster_smiles": "[GeH3][SiH:1]([GeH3])[H:2]", "etchant_smiles": "[F-:3].F", "numbered_atoms": "1 is the centre, 2 leaves it, and 3 or an atom like it attacks. Protons on N, O, S and halogens are free to move, so the names are of the starting forms.", "total_charge": -1, "method": {"search": "A learned potential (OrbMol-v2), with a correction for the solvent that we fitted to DFT, searched at random for the complexes, intermediates and saddles, with protons passing directly or by way of the other molecules. It kept only paths on which the named etchant breaks the named bond, though a water may bind the centre too, and which leave the cluster's other bonds whole. So an attack by another of the molecules, on another bond or on a capping group may be faster. Most of that search ran on a quicker network that we taught to copy the potential, which then refined the lowest. All structures are closed shells, so no path by way of radicals, or of the solid's own electrons and holes, was searched.", "structures_and_vibrations": "B3LYP-D4 in PySCF, in a C-PCM continuum of water with SMD's radii (but at least 2 Å for metals), then converged the lowest candidates, followed each saddle downhill to both its ends by relaxations in short steps, and gave the vibrations, by differences of its forces. Its basis is def2-SVP on H to F, and def2-TZVP on heavier atoms without the main groups' f functions, with diffuse functions on N, chalcogens and halogens. Every structure, vibration and energy here is from DFT or beyond. ", "energies": "Final energies are single points by PySCF, in the def2-TZVPD basis with density fitting, in SMD's continuum of water at 25 °C, with SMD18's radii for Br and I and at least 2 Å for each metal. Elements past Kr have def2's scalar-relativistic core potentials, and there is no other relativity, no spin–orbit coupling and no counterpoise correction. The second continuum is C-PCM, with 1.2 times the van der Waals radii (1.32 Å for H, and at least 2.4 Å for metals) and no surface tensions. The values in a vacuum are on the same structures. There most ions with two or more negative charges don't bind their last electrons, which only the basis holds in. CCSD(T) is a composite estimate of its basis limit in a vacuum, with ωB97M-V's solvation energy added: Hartree–Fock in quadruple zeta, MP2's correlation extrapolated from triple and quadruple zeta (both by PySCF), and Psi4's DLPNO-CCSD(T) less its local MP2 in triple zeta, with its normal cut-offs, but for a tight one on pairs and looser ones on triples. The bases are jun-cc-pV(n+d)Z for H, B to F and Al to Cl, cc-pwCVnZ for the d block, and aug-cc-pwCVnZ less its highest diffuse shell for the heavier p block, with core potentials from Cu on. The d block's outer cores and the heavier p block's d shells are correlated, and other cores are frozen. On 14 small reactions of ours, the local approximation was 0.014 eV (0.6% of their mean size) from canonical CCSD(T) on average, and at most 0.04 eV (3%), and bound every complex a little too weakly.", "charges_and_bond_orders": "Charges, Wiberg's bond orders (both in intrinsic atomic orbitals) and frontier levels are ωB97M-V's in SMD. Atoms are numbered by their lines in that point's own structure, and angles are in degrees.", "free_energies": "A free energy adds to each method's energy the zero-point and thermal terms of a rigid rotor and harmonic oscillator, with Grimme's free-rotor entropy for soft modes, at 1 mol/L. Each state is the lowest arrangement that was found for it, with no symmetry number or entropy of conformers, so values are for one bond. Changes of conformer and of hydrogen bonds, the moves of protons away from an intermediate's centre or within the reactants' and products' complexes, and a metal's uptake of water are all taken to be fast.", "barriers_and_rates": "The barrier is the largest rise in free energy along the path, from the separate reactants, their complex, or any intermediate that is reached before that rise's top. B3LYP-D4, with estimated thermal terms, judges which minima off the path are so reached. But where such a minimum seemed deep enough to raise the barrier, and its way in lay within about 30 kJ/mol of that top, ωB97M-V at 25 °C settles it for all methods. Every method's barrier is along the path that is lowest by ωB97M-V, which needn't be its own lowest. Rates are Eyring's, with no tunnelling or recrossing. The continuum is that of pure water at 25 °C at every temperature, which is a rough stand-in for a hot or concentrated bath, and its own entropy is counted in the energy. Bringing molecules together costs a gas's entropy here, so a barrier from the separate reactants probably grows too fast with temperature, by roughly 15 kJ/mol in 100 K, and these rates give no reliable activation energy."}, "known_errors": "These calculations missed their check against measurements, in every method. On 31 measured rates of molecules in water, ωB97M-V's barriers are 13 kJ/mol (17%) off on average, which is over a hundredfold in rate. It orders 49 of 53 clearly different pairs of molecules' rates rightly, but its differences are about as far off as the measured ones are large. Against 19 etch rates of Si, Ge and their compounds, each taken as one site's barrier, it's 27 kJ/mol (30%) off, and orders only 16 of 21 clear pairs rightly, so it doesn't predict selectivities. Its 22 activation energies are 30 kJ/mol (51%) too low on average. No molecule tested an oxidation, fluoride's attack on Si, or any bond of Si or Ge but Si–O, and nothing tested HfO₂, ZrO₂, a low-k film or any III–V compound but AlN. For Si–Si and Si–H bonds, ωB97M-V's barriers are 4 kJ/mol (5%) off on average against five etch rates of silicon, in baths with no oxidant. In our own tests, three new searches in place of the one, with an earlier and less thorough way of following them up, moved 102 barriers by 4 kJ/mol (6%) on average, 13 of them by over 10, and by at most 26. Converging and vibrating the structures again in a triple-zeta basis on every atom moved 21 smaller cases' barriers by 1.2 kJ/mol (1.4%) on average, and by at most 4. The forces leave out the grid's response. Adding it, on a finer grid, moved 34 structures' free energies by 0.3 kJ/mol on average (0.4% of a typical barrier), and by at most 3.", "separate_reactants": {"about": "The zero of every level is the cluster alone at 1 mol/L, and the etchant together with its waters at 1 mol/L, each in the continuum. The etchant's waters are arranged as in a further search, for forms with fewer hydrogen bonds, whose softer vibrations lower the free energy. ", "cluster": {"centre": "Si2", "centre's_charge": 0.28, "centre's_neighbours": [{"atoms": "Si2–H7", "group": "H, which leaves", "length_ang": 1.488, "bond_order": 0.96, "charge": -0.12}, {"atoms": "Si2–Ge1", "group": "GeH₃", "length_ang": 2.391, "bond_order": 1.0, "charge": 0.23, "angle_from_the_leaving_atom": 110}, {"atoms": "Si2–Ge3", "group": "GeH₃", "length_ang": 2.39, "bond_order": 1.0, "charge": 0.23, "angle_from_the_leaving_atom": 110}, {"atoms": "Si2–H8", "group": "H", "length_ang": 1.488, "bond_order": 0.96, "charge": -0.12, "angle_from_the_leaving_atom": 108}], "highest_filled_eV": -9.557, "lowest_empty_eV": 1.316}, "etchant_with_its_waters": {"molecules": "HF₂⁻ + 3 H₂O", "highest_filled_eV": -11.33, "imaginary_modes_counted_as_real_per_cm": ["52i"]}}, "mechanism": "associative: the centre takes a new group, and the bond breaks afterwards", "lowest_path_found": [{"point": "the reactants' complex", "molecules": "Ge₂SiH₈ + HF₂⁻ + 3 H₂O", "free_energy_at_25_C_kJ_per_mol": {"ωB97M-V": 40.0, "PBE0-D3(BJ)": 37.4, "r²SCAN-D4": 36.4, "LC-ωPBE-D3(BJ)": 39.9, "ωB97M-V in C-PCM": 45.0}, "energy_without_thermal_terms_by_ωB97M-V_kJ_per_mol": -26.1, "centre": "Si2", "centre's_charge": 0.28, "centre's_neighbours": [{"atoms": "Si2–H4", "group": "H, which leaves", "length_ang": 1.484, "bond_order": 0.96, "charge": -0.12}, {"atoms": "Si2–Ge1", "group": "GeH₃", "length_ang": 2.39, "bond_order": 1.0, "charge": 0.23, "angle_from_the_leaving_atom": 110}, {"atoms": "Si2–Ge3", "group": "GeH₃", "length_ang": 2.389, "bond_order": 1.0, "charge": 0.23, "angle_from_the_leaving_atom": 111}, {"atoms": "Si2–H13", "group": "H", "length_ang": 1.489, "bond_order": 0.96, "charge": -0.11, "angle_from_the_leaving_atom": 108}]}, {"point": "saddle 1", "what": "Between the two ends of its descents, Si2–F6 forms.", "unstable_mode_per_cm": "57i", "that_mode_mostly_changes": ["Si2–F6"], "free_energy_at_25_C_kJ_per_mol": {"ωB97M-V": 69.3, "PBE0-D3(BJ)": 70.4, "r²SCAN-D4": 64.2, "LC-ωPBE-D3(BJ)": 78.3, "ωB97M-V in C-PCM": 60.0}, "energy_without_thermal_terms_by_ωB97M-V_kJ_per_mol": -0.2, "centre": "Si2", "centre's_charge": 0.5, "centre's_neighbours": [{"atoms": "Si2–H4", "group": "H, which leaves", "length_ang": 1.485, "bond_order": 0.93, "charge": -0.15}, {"atoms": "Si2–Ge1", "group": "GeH₃", "length_ang": 2.478, "bond_order": 0.84, "charge": 0.07, "angle_from_the_leaving_atom": 95}, {"atoms": "Si2–Ge3", "group": "GeH₃", "length_ang": 2.392, "bond_order": 0.97, "charge": 0.19, "angle_from_the_leaving_atom": 120}, {"atoms": "Si2–F6", "group": "F", "length_ang": 2.054, "bond_order": 0.21, "charge": -0.66, "hydrogen_bonds_accepted": 2, "angle_from_the_leaving_atom": 83}, {"atoms": "Si2–H13", "group": "H", "length_ang": 1.485, "bond_order": 0.92, "charge": -0.15, "angle_from_the_leaving_atom": 119}]}, {"point": "intermediate 1", "what": "an adduct", "molecules": "Ge₂SiH₈F⁻ + HF + 3 H₂O", "free_energy_at_25_C_kJ_per_mol": {"ωB97M-V": 66.1, "PBE0-D3(BJ)": 67.4, "r²SCAN-D4": 61.2, "LC-ωPBE-D3(BJ)": 76.4, "ωB97M-V in C-PCM": 55.5}, "energy_without_thermal_terms_by_ωB97M-V_kJ_per_mol": -1.8, "centre": "Si2", "centre's_charge": 0.53, "centre's_neighbours": [{"atoms": "Si2–H4", "group": "H, which leaves", "length_ang": 1.486, "bond_order": 0.92, "charge": -0.16}, {"atoms": "Si2–Ge1", "group": "GeH₃", "length_ang": 2.392, "bond_order": 0.97, "charge": 0.18, "angle_from_the_leaving_atom": 120}, {"atoms": "Si2–Ge3", "group": "GeH₃", "length_ang": 2.496, "bond_order": 0.82, "charge": 0.05, "angle_from_the_leaving_atom": 93}, {"atoms": "Si2–F5", "group": "F", "length_ang": 1.984, "bond_order": 0.24, "charge": -0.65, "hydrogen_bonds_accepted": 2, "angle_from_the_leaving_atom": 85}, {"atoms": "Si2–H13", "group": "H", "length_ang": 1.486, "bond_order": 0.92, "charge": -0.16, "angle_from_the_leaving_atom": 120}]}, {"point": "saddle 2", "what": "Between the two ends of its descents, Si2–H4 breaks and H17 moves from F6 to H4.", "unstable_mode_per_cm": "310i", "that_mode_mostly_changes": ["F6–H17", "H4–H17", "Si2–H4"], "free_energy_at_25_C_kJ_per_mol": {"ωB97M-V": 89.6, "PBE0-D3(BJ)": 86.5, "r²SCAN-D4": 75.9, "LC-ωPBE-D3(BJ)": 95.5, "ωB97M-V in C-PCM": 86.8}, "energy_without_thermal_terms_by_ωB97M-V_kJ_per_mol": 26.9, "centre": "Si2", "centre's_charge": 0.65, "centre's_neighbours": [{"atoms": "Si2–H4", "group": "H₂, which leaves", "length_ang": 1.838, "bond_order": 0.36, "charge": -0.28}, {"atoms": "Si2–Ge1", "group": "GeH₃", "length_ang": 2.388, "bond_order": 0.96, "charge": 0.2, "angle_from_the_leaving_atom": 83}, {"atoms": "Si2–Ge3", "group": "GeH₃", "length_ang": 2.388, "bond_order": 0.96, "charge": 0.21, "angle_from_the_leaving_atom": 80}, {"atoms": "Si2–F5", "group": "F", "length_ang": 1.744, "bond_order": 0.42, "charge": -0.64, "hydrogen_bonds_accepted": 1, "angle_from_the_leaving_atom": 179}, {"atoms": "Si2–H13", "group": "H", "length_ang": 1.481, "bond_order": 0.92, "charge": -0.15, "angle_from_the_leaving_atom": 86}], "other_changing_bonds": [{"atoms": "H4–H17", "length_ang": 1.026, "bond_order": 0.39}, {"atoms": "F6–H17", "length_ang": 1.135, "bond_order": 0.41}]}, {"point": "the products' complex", "molecules": "Ge₂SiH₇F₂⁻ + H₂ + 3 H₂O", "free_energy_at_25_C_kJ_per_mol": {"ωB97M-V": -38.0, "PBE0-D3(BJ)": -17.4, "r²SCAN-D4": -34.5, "LC-ωPBE-D3(BJ)": -24.0, "ωB97M-V in C-PCM": -43.2}, "energy_without_thermal_terms_by_ωB97M-V_kJ_per_mol": -86.5, "centre": "Si2", "centre's_charge": 0.88, "centre's_neighbours": [{"atoms": "Si2–H4", "group": "H₂, which leaves", "length_ang": 3.629, "bond_order": 0, "charge": -0.0}, {"atoms": "Si2–Ge1", "group": "GeH₃", "length_ang": 2.396, "bond_order": 0.94, "charge": 0.17}, {"atoms": "Si2–Ge3", "group": "GeH₃", "length_ang": 2.4, "bond_order": 0.94, "charge": 0.16}, {"atoms": "Si2–F5", "group": "F", "length_ang": 1.749, "bond_order": 0.44, "charge": -0.68, "hydrogen_bonds_accepted": 0}, {"atoms": "Si2–F6", "group": "F", "length_ang": 1.895, "bond_order": 0.33, "charge": -0.63, "hydrogen_bonds_accepted": 2}, {"atoms": "Si2–H13", "group": "H", "length_ang": 1.486, "bond_order": 0.9, "charge": -0.18}], "imaginary_modes_counted_as_real_per_cm": ["32i"]}], "barrier": {"at_25_C_kJ_per_mol": {"ωB97M-V": 89.6, "PBE0-D3(BJ)": 86.5, "r²SCAN-D4": 75.9, "LC-ωPBE-D3(BJ)": 95.5, "ωB97M-V in C-PCM": 86.8}, "range_over_the_methods_kJ_per_mol": 19.6, "that_range_as_percent_of_ωB97M-V's_barrier": 22, "by_ωB97M-V_it_runs": "from the separate reactants to saddle 2", "its_parts_by_ωB97M-V_kJ_per_mol": {"energy_in_a_vacuum": -23.8, "the_continuum": 50.7, "zero_point_energy": 2.8, "thermal_enthalpy": -3.5, "minus_T_times_entropy": 63.3}, "the_same_rise_by_the_structures'_B3LYP-D4_kJ_per_mol": 104.3}, "rates": [{"celsius": 25, "barrier_by_ωB97M-V_kJ_per_mol": 89.6, "log10_of_the_rate_per_second_with_1_mol_per_L_of_etchant": {"ωB97M-V": -2.9, "PBE0-D3(BJ)": -2.4, "r²SCAN-D4": -0.5, "LC-ωPBE-D3(BJ)": -3.9, "ωB97M-V in C-PCM": -2.4}, "log10_of_the_dilute_rate_constant_from_the_separate_reactants_by_ωB97M-V_L_per_mol_s": -2.9}, {"celsius": 80, "barrier_by_ωB97M-V_kJ_per_mol": 100.8, "log10_of_the_rate_per_second_with_1_mol_per_L_of_etchant": {"ωB97M-V": -2.0, "PBE0-D3(BJ)": -1.6, "r²SCAN-D4": 0.0, "LC-ωPBE-D3(BJ)": -2.9, "ωB97M-V in C-PCM": -1.6}}], "net_reaction": {"about": "That bond's reaction with the neutral reagent, between separate molecules in the continuum with no explicit water, each at 1 mol/L but for water, which is pure. Against eight measured equilibria, ωB97M-V's net reactions are 28 kJ/mol (109%) too favourable for the four in which HF replaces a borate's OH, and 6 (47%) off on average for the rest. Against the NBS tables (Wagman et al., J. Phys. Chem. Ref. Data 11, Suppl. 2, 1982), ωB97M-V in SMD hydrates a lone HF 14 kJ/mol (43%) too weakly, and a water 4 kJ/mol (16%) too strongly, which by itself makes the side with HF too high.", "smiles": "F + [GeH3][SiH2][GeH3] >> F[SiH]([GeH3])[GeH3] + [H][H]", "free_energy_at_25_C_kJ_per_mol": {"ωB97M-V": -76.9, "PBE0-D3(BJ)": -67.0, "r²SCAN-D4": -81.6, "LC-ωPBE-D3(BJ)": -71.3, "CCSD(T)": -74.5, "ωB97M-V in C-PCM": -79.7}, "energy_without_thermal_terms_by_ωB97M-V_kJ_per_mol": -72.6}, "starts_in_the_search": 10383, "series": ["Si–H, with H or GeH₃ on the centre, in which what changes is the number of GeH₃ groups on the centre", "MH–H with two M′H₃ groups, in which what changes is the elements M and M′", "SiH(GeH₃)₂–H with each etchant"], "structures_ang": {"the separate cluster": ["Ge -1.961 -0.333 0.190", "Si 0.163 0.576 0.803", "Ge 1.845 -0.081 -0.761", "H -2.370 0.162 -1.212", "H -1.897 -1.874 0.157", "H -3.062 0.081 1.189", "H 0.534 0.108 2.167", "H 0.075 2.062 0.844", "H 1.973 -1.617 -0.805", "H 3.225 0.506 -0.394", "H 1.476 0.410 -2.177"], "the reactants' complex": ["Ge 1.630 2.019 -0.894", "Si 0.991 0.956 1.149", "Ge 2.324 -0.996 1.498", "H -0.449 0.602 1.111", "F -3.456 0.669 0.214", "F -2.988 -1.060 1.632", "O -1.859 0.857 -1.880", "O -0.216 -1.338 -1.736", "O -0.976 -2.623 0.638", "H 2.949 2.797 -0.710", "H 1.847 0.974 -2.008", "H 0.549 3.011 -1.378", "H 1.198 1.903 2.279", "H 1.847 -1.811 2.719", "H 3.792 -0.586 1.743", "H 2.289 -1.910 0.258", "H -3.217 -0.212 0.943", "H -1.370 1.690 -1.793", "H -2.447 0.819 -1.083", "H -0.763 -0.515 -1.796", "H 0.701 -1.025 -1.723", "H -0.686 -2.165 -0.182", "H -1.691 -2.056 1.000"], "saddle 1": ["Ge 1.684 -2.122 2.886", "Si 0.886 -0.213 1.525", "Ge 0.563 -1.478 -0.479", "H -0.278 0.097 2.393", "F -3.217 -0.760 0.220", "F 0.248 1.443 0.490", "O -1.589 1.771 -2.904", "O -2.248 1.403 -0.268", "O 0.996 1.985 -1.990", "H 0.627 -3.244 3.138", "H 2.902 -2.906 2.301", "H 2.162 -1.748 4.327", "H 2.126 0.589 1.675", "H 1.932 -1.716 -1.164", "H -0.005 -2.881 -0.155", "H -0.365 -0.842 -1.537", "H -2.799 0.143 0.002", "H -0.631 1.880 -2.678", "H -1.862 2.625 -3.272", "H -2.135 1.535 -1.243", "H -1.316 1.429 0.083", "H 0.788 1.767 -1.046", "H 1.532 1.241 -2.304"], "intermediate 1": ["Ge 0.429 0.547 1.482", "Si -0.726 -1.409 0.732", "Ge -1.577 -1.989 3.006", "H -2.089 -1.285 0.155", "F -0.108 -1.050 -1.118", "F -2.121 2.548 -0.647", "O -0.848 1.222 -2.226", "O 1.738 2.028 -2.633", "O 2.425 -0.456 -1.686", "H -0.526 1.447 2.303", "H 1.567 0.139 2.450", "H 1.063 1.436 0.388", "H 0.020 -2.686 0.582", "H -0.500 -2.210 4.118", "H -2.410 -3.313 3.069", "H -2.541 -0.946 3.661", "H -1.573 1.993 -1.298", "H 0.043 1.623 -2.395", "H -0.636 0.343 -1.818", "H 2.089 1.163 -2.302", "H 2.030 2.682 -1.981", "H 1.508 -0.760 -1.473", "H 2.744 -1.067 -2.367"], "saddle 2": ["Ge -0.004 1.990 -0.281", "Si -1.163 -0.054 0.147", "Ge -3.500 -0.138 -0.335", "H -1.090 -0.228 -1.681", "F -1.276 0.099 1.880", "F 0.655 -1.042 -2.663", "O 1.221 -0.023 3.181", "O 2.990 0.073 1.031", "O 2.486 -1.855 -0.866", "H 1.346 1.749 -0.995", "H 0.294 2.810 0.998", "H -0.849 2.886 -1.217", "H -0.402 -1.325 0.189", "H -3.876 0.978 -1.336", "H -4.401 0.037 0.912", "H -3.886 -1.482 -0.995", "H -0.254 -0.618 -2.131", "H 0.329 0.026 2.789", "H 1.830 0.004 2.407", "H 1.807 -1.570 -1.522", "H 2.859 0.921 0.580", "H 2.785 -0.607 0.342", "H 2.100 -2.631 -0.432"], "the products' complex": ["Ge 0.229 -2.203 1.977", "Si -0.034 0.168 1.753", "Ge 1.202 1.363 0.079", "H 3.200 -1.207 0.844", "F 1.099 0.550 3.030", "F -1.299 -0.241 0.403", "O -0.783 -1.543 -1.982", "O -2.572 1.557 -1.135", "O -0.952 0.977 -3.294", "H -1.120 -2.901 2.288", "H 1.217 -2.633 3.090", "H 0.740 -2.845 0.664", "H -1.147 0.856 2.456", "H 0.376 2.516 -0.546", "H 2.508 2.002 0.615", "H 1.612 0.451 -1.102", "H -2.420 2.441 -0.769", "H -0.933 -1.180 -1.085", "H -0.797 -0.740 -2.546", "H -2.133 0.942 -0.502", "H -1.532 1.283 -2.554", "H -0.096 1.395 -3.119", "H 3.634 -1.005 1.435"]}, "run_times": ["search by a learned potential (OrbMol-v2) plus a model of solvation, 4 runs (11 to 23 atoms): 15 to 921 s each on 16 vCPUs (AMD EPYC, Intel Xeon).", "convergence of saddles, with the descents to their ends, by B3LYP-D4 in C-PCM water, in PySCF, 2 runs (23 atoms): 478 to 512 s each on 8 vCPUs (AMD EPYC).", "relaxation of the lowest candidates by B3LYP-D4 in C-PCM water, in PySCF, 3 runs (23 atoms): 312 to 384 s each on 8 vCPUs (AMD EPYC).", "vibrations by B3LYP-D4 in C-PCM water, in PySCF, 5 runs (23 atoms): 496 to 718 s each on 16 vCPUs (AMD EPYC).", "relaxation of the lowest candidates by B3LYP-D4 in C-PCM water, in PySCF, 5 runs (2 to 12 atoms): 12 to 105 s each on 4 vCPUs (AMD EPYC).", "vibrations by B3LYP-D4 in C-PCM water, in PySCF, 5 runs (2 to 12 atoms): 4 to 245 s each on 4 vCPUs (AMD EPYC).", "search by a learned potential (OrbMol-v2) plus a model of solvation, 2 runs (2 atoms): 11 to 13 s each on 4 vCPUs (AMD EPYC).", "def2-TZVPD single points in PySCF, in four functionals in SMD water, and in ωB97M-V also in C-PCM and a vacuum, 10 runs (2 to 23 atoms): 5 to 646 s each on 4 vCPUs (AMD EPYC, Intel Xeon)."]}